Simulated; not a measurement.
{"formula": "Cs2Li4BiSb", "space_group": "Pmm2", "property": "relaxed structure and formation energy", "method": {"name": "r²SCAN+rVV10", "program": "dft"}, "notes": ["A learned potential took the relaxation's first steps, and DFT finished it. No distortion of lower symmetry was looked for, except any that an order of spins or orbitals brings, so the crystal may be unstable against one.", "The values with spin–orbit coupling rest on a further run, with no atom moved. All the others leave it out.", "The hull is built from a list of measured and predicted phases of these elements, in the same method. Most of those were relaxed by a learned potential and then loosely by DFT, which in a few left the potential's cell as it was.", "Without spin–orbit coupling, which lowers free atoms of Tl, Pb, Bi and Po, the cohesive energy is too high.", "A label such as Cs1 counts that element's sites, in the structure's order.", "Our list of phases has no other structure of this formula, so none was compared.", "Without spin–orbit coupling, the gap in r²SCAN+rVV10 of a compound of Pb, Bi or Po can be far wider than the real one, as it is in PbTe and Bi₂Te₃.", "With spin–orbit coupling a gap in r²SCAN+rVV10 is usually too narrow, so it needn't be nearer the real one than the gap without."], "values": {"formation_energy_eV_per_atom": -0.661, "energy_above_hull_meV_per_atom": 0, "cohesive_energy_eV_per_atom": 2.33, "band_gap_eV": 0.97, "gap_is_direct": true, "least_direct_gap_eV": 0.97, "density_g_per_cm3": 4.04, "volume_Å3_per_atom": 32.11, "magnetic_order": "none", "formation_energy_with_spin_orbit_eV_per_atom": -0.653, "band_gap_with_spin_orbit_eV": 0.8, "least_direct_gap_with_spin_orbit_eV": 0.8, "dimensions_of_bonding": 3, "is_polar": true, "nearest_neighbours_Å": {"Li–Li": 2.77, "Li–Sb": 2.79, "Li–Bi": 2.85, "Cs–Li": 3.65}, "neighbours": {"Cs1": "8 Li (2 at 3.68, 2 at 3.90 and 4 at 4.05 Å), 4 Sb (2 at 4.05 and 2 at 4.51 Å), 2 Bi at 4.17 Å and 4 Cs at 4.70 Å", "Cs2": "8 Li (2 at 3.65, 2 at 3.96 and 4 at 4.05 Å), 4 Bi (2 at 4.04 and 2 at 4.52 Å), 2 Sb at 4.18 Å and 4 Cs at 4.70 Å", "Li1": "3 Li (1 at 2.77 and 2 at 2.84 Å), 2 Sb at 2.82 Å, 1 Bi at 2.87 Å and 4 Cs (1 at 3.68, 1 at 3.90 and 2 at 4.05 Å)", "Li2": "1 Sb at 2.79 Å, 3 Li (2 at 2.84 and 1 at 2.87 Å), 2 Bi at 2.85 Å and 4 Cs (1 at 3.65, 1 at 3.96 and 2 at 4.05 Å)", "Bi": "6 Li (4 at 2.85 and 2 at 2.87 Å) and 4 Cs (2 at 4.04 and 2 at 4.17 Å) [2 more Cs at 4.52 Å]", "Sb": "6 Li (2 at 2.79 and 4 at 2.82 Å) and 4 Cs (2 at 4.05 and 2 at 4.18 Å) [2 more Cs at 4.51 Å]"}, "lowest_mixture_of_other_formulas": [{"formula": "CsLi2Bi", "space_group": "Pmmn", "share_of_atoms": 0.5, "formation_energy_eV_per_atom": -0.619, "structure_is_from": "OQMD"}, {"formula": "CsLi2Sb", "space_group": "Pmmn", "share_of_atoms": 0.5, "formation_energy_eV_per_atom": -0.703, "structure_is_from": "OQMD"}], "energy_above_that_mixture_meV_per_atom": 0}, "structure": {"cell": {"a": 4.842, "b": 7.527, "c": 7.05}, "sites": [["Cs", "1a", 0, 0, 0], ["Cs", "1d", 0.5, 0.5, 0.2033], ["Li", "2g", 0, 0.1843, 0.5167], ["Li", "2h", 0.5, 0.3096, 0.6789], ["Bi", "1b", 0, 0.5, 0.7445], ["Sb", "1c", 0.5, 0, 0.4604]], "relaxed_in": "r²SCAN+rVV10", "before_relaxation": {"source": "a calculated one from the Open Quantum Materials Database", "space_group": "Pmm2", "cell": {"a": 4.837, "b": 7.524, "c": 7.055}, "sites": [["Cs", "1a", 0, 0, 0], ["Cs", "1d", 0.5, 0.5, 0.2031], ["Li", "2g", 0, 0.184, 0.5191], ["Li", "2h", 0.5, 0.31, 0.677], ["Bi", "1b", 0, 0.5, 0.7471], ["Sb", "1c", 0.5, 0, 0.4579]]}}, "notes_on_the_results": {"notes": ["The formation energy is relative to bcc Cs, bcc Li, rhombohedral Bi and rhombohedral Sb.", "The relaxed crystal is itself among the listed phases, one from OQMD.", "No moments survive from a start with parallel spins.", "The band gap is direct, at Γ.", "Spin–orbit coupling changes the gap by at most a third, and on average narrows the direct gaps by under a third of the least one, so the bands are taken not to be inverted by it."], "on_the_method": {"known_error": "On compounds with a large volume per atom in our tests, it missed measured formation enthalpies by 0.06 eV per atom and volumes by 1.7% on average. Its competing phases and elements may have used any of our builds. Put on one zero, their energies agreed within 0.13 meV per atom in nine of ten, but about one magnetic run in fifty ended in another state."}}, "run_times": {"relaxation_and_ground_state": ["The learned potential PET-MAD, first guess at the structure, which DFT may not use (8 atoms): 17 s on 4 vCPUs (AMD EPYC).", "r²SCAN+rVV10 single point, 3 runs (8 atoms): from 9 s (144 k-points) to 31 s (54 k-points, spin-polarised) on 4 vCPUs, summing to 52 s.", "r²SCAN+rVV10 relaxation (8 atoms, 72 k-points, 5 steps): 7 s on 16 vCPUs (AMD EPYC).", "r²SCAN+rVV10 single point with band energies (8 atoms, 90 k-points, bands at 116 k-points): 6 s on 16 vCPUs (AMD EPYC).", "r²SCAN+rVV10 single point with band energies (8 atoms, 90 k-points, bands at 4 k-points): 22 s on 4 vCPUs (Intel Xeon).", "r²SCAN+rVV10+SOC single point with band energies, 2 runs (8 atoms, 48 k-points): 6 s (with a search for the band edges over many further k-points) and 7 s (bands at 14 k-points) on 16 vCPUs (AMD EPYC).", "Together these used 13 vCPU-minutes."]}}